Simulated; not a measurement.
{"formula": "V5WRu4", "space_group": "P4/mmm", "property": "relaxed structure and formation energy", "method": {"name": "r²SCAN", "program": "dft", "known_error": "On magnetic metals in our tests, it missed measured formation enthalpies by 0.08 eV per atom and volumes by 2% on average. Its competing phases and elements may have used any of our builds. Put on one zero, their energies agreed within 0.13 meV per atom in nine of ten, but about one magnetic run in fifty ended in another state."}, "notes": ["A learned potential took the relaxation's first steps, and DFT finished it. No distortion of lower symmetry was looked for, except any that an order of spins or orbitals brings, so the crystal may be unstable against one.", "The values with spin–orbit coupling rest on a further run, with no atom moved and the spins started along c. All the others leave it out.", "The hull is built from a list of measured and predicted phases of these elements, in the same method. Most of those were relaxed by a learned potential and then loosely by DFT, which in a few left the potential's cell as it was.", "In our tests the cohesive energies of 22 transition metals missed by 0.4 eV per atom on average, and a compound carries its elements' errors in proportion.", "The states at the Fermi level are averaged over about 0.1 eV.", "A label such as V1 counts that element's sites, in the structure's order.", "The formation energy is relative to bcc V, bcc W and hcp Ru.", "Our list of phases has no other structure of this formula, so none was compared.", "r²SCAN can give a metal moments that are too large, or that the real one lacks, and can choose the wrong order."], "structure": {"cell": {"a": 3.007, "c": 15.057}, "sites": [["V", "1a", 0, 0, 0], ["V", "2g", 0, 0, 0.1986], ["V", "2g", 0, 0, 0.3991], ["W", "1d", 0.5, 0.5, 0.5], ["Ru", "2h", 0.5, 0.5, 0.0986], ["Ru", "2h", 0.5, 0.5, 0.2976]], "relaxed_in": "r²SCAN", "before_relaxation": {"source": "a calculated one from the Alexandria database", "space_group": "P4/mmm", "cell": {"a": 3.024, "c": 15.162}, "sites": [["V", "1a", 0, 0, 0], ["V", "2g", 0, 0, 0.1994], ["V", "2g", 0, 0, 0.4002], ["W", "1d", 0.5, 0.5, 0.5], ["Ru", "2h", 0.5, 0.5, 0.0979], ["Ru", "2h", 0.5, 0.5, 0.2964]]}}, "values": {"formation_energy_eV_per_atom": -0.285, "energy_above_hull_meV_per_atom": 26, "cohesive_energy_eV_per_atom": 5.94, "band_gap_eV": 0.0, "states_at_fermi_level_per_eV_per_atom": 0.87, "unenhanced_sommerfeld_coefficient_mJ_per_K2_per_mol_of_atoms": 2.06, "density_g_per_cm3": 10.28, "volume_Å3_per_atom": 13.62, "magnetic_order": "ferromagnetic", "kind_of_order_is_decided_in_this_method": true, "net_moment_μB_per_formula_unit": 2.38, "formation_energy_with_spin_orbit_eV_per_atom": -0.282, "band_gap_with_spin_orbit_eV": 0.0, "states_at_fermi_level_with_spin_orbit_per_eV_per_atom": 0.87, "dimensions_of_bonding": 3, "is_polar": false, "nearest_neighbours_Å": {"V–Ru": 2.59, "V–W": 2.61}, "neighbours": {"V1": "8 Ru at 2.59 Å and 6 V (2 at 2.99 and 4 at 3.01 Å)", "V2": "8 Ru (4 at 2.60 and 4 at 2.61 Å) and 6 V (1 at 2.99, 4 at 3.01 and 1 at 3.02 Å)", "V3": "4 W at 2.61 Å, 4 Ru at 2.62 Å and 6 V (4 at 3.01, 1 at 3.02 and 1 at 3.04 Å)", "W": "8 V at 2.61 Å, 4 W at 3.01 Å and 2 Ru at 3.05 Å", "Ru1": "8 V (4 at 2.59 and 4 at 2.61 Å) and 6 Ru (1 at 2.97, 1 at 3.00 and 4 at 3.01 Å)", "Ru2": "8 V (4 at 2.60 and 4 at 2.62 Å), 5 Ru (1 at 3.00 and 4 at 3.01 Å) and 1 W at 3.05 Å"}, "lowest_mixture_of_other_formulas": [{"formula": "V5Ru3", "space_group": "Cmmm", "share_of_atoms": 0.65, "formation_energy_eV_per_atom": -0.367, "structure_is_from": "Alexandria"}, {"formula": "V3Ru5", "space_group": "Pbam", "share_of_atoms": 0.25, "formation_energy_eV_per_atom": -0.29, "structure_is_by_analogy": true}, {"formula": "W", "share_of_atoms": 0.1}], "energy_above_that_mixture_meV_per_atom": 26}, "run_times": {"relaxation_and_ground_state": ["The learned potential PET-OMat, first guess at the structure, which DFT may not use (10 atoms): 11 s on 4 vCPUs (AMD EPYC).", "r²SCAN single point, 11 runs (10 atoms): from 10 s (324 k-points, light settings) to 62 s (324 k-points, spin-polarised, light settings) on 4 vCPUs (AMD EPYC), summing to 4.3 min.", "r²SCAN single point, 19 runs (spin-polarised): from 13 s (10 atoms, 784 k-points) to 58 s (20 atoms, 200 k-points, light settings) on 16 vCPUs, summing to 9.8 min.", "r²SCAN relaxation, 6 runs (spin-polarised): from 14 s (10 atoms, 288 k-points, 5 steps) to 1.8 min (20 atoms, 392 k-points, 4 steps) on 16 vCPUs, summing to 6.2 min.", "r²SCAN single point, 6 runs (20 atoms, spin-polarised, light settings): from 27 s (196 k-points) to 1.9 min (200 k-points) on 16 vCPUs (AMD EPYC), summing to 6.5 min.", "r²SCAN single point with band energies (10 atoms, 784 k-points, bands at 169 k-points, spin-polarised): 25 s on 16 vCPUs (AMD EPYC).", "r²SCAN single point with density of states (10 atoms, 162 k-points, 1,296-point k-mesh for the density of states, spin-polarised): 13 s on 16 vCPUs (AMD EPYC).", "r²SCAN+SOC single point with density of states (10 atoms, 162 k-points, 1,296-point k-mesh for the density of states): 53 s on 16 vCPUs (Intel Xeon).", "Together these used 6.7 vCPU-hours."]}}